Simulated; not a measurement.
{"step": "CH3C(CH2)O* → CH3C(CH)O* + H*", "face": "Pt(111)", "about": "Part of a network of reactions for the thermal atomic layer deposition of Pt on itself. The slab was cut from the crystal at rev-vdW-DF2's lattice (a = 3.954 Å), and is 6.8 Å thick, with its lowest 50% of atoms held. In rev-vdW-DF2's tests of this slab with Cl, CO and an adatom, a finer k-mesh than the energies' moved an energy of adsorption by up to 0.02 eV (1.5%), a wider cell (where the site was the same) by 0.03 eV (1.7%), and more held layers by 0.04 eV (2.7%), where the percentages are of those energies' mean size.", "method": "Plane-wave PAW DFT in our DFT code. rev-vdW-DF2 made the structures and vibrations, from starts that learned potentials proposed, and r²SCAN+rVV10, optB88-vdW and RPBE are single points on those structures. optB88-vdW is close kin to rev-vdW-DF2, so their agreement shows little, and RPBE has no dispersion, so it binds large fragments too weakly. A star marks what is adsorbed. Each fragment is alone in its cell on a clean face, where a film that grows is crowded and rough. Energies are electronic, with no zero-point energy unless they say so. The slab is Pt76, with its lowest 38 atoms held, in a cell of 1.29 nm² by 25 Å, with a dipole correction. Its k-mesh is 2×2 shifted for structures and 3×3 shifted for energies, which are extrapolated from a Gaussian smearing of 0.2 eV. Each energy had a search for lower electronic states. rev-vdW-DF2's also tested for a magnet, and the other methods have spin only where it found one. Wavenumbers are with the slab held still, so by the reduced mass the stretch of a bond to one of its atoms is too low, by up to about half where that atom is much the lighter. Reactants and products are each at their lowest found, and apart, from runs that aren't among those timed here. Atoms count as bonded within 1.22 times the sum of their covalent radii plus 0.1 Å, and hollows of different stacking aren't told apart.", "search": "The learned potential PET-MAD began 18 scans and 40 guesses with the bonds half made, and refined the lowest, which it also tried at 24 other places. Another learned potential climbed from 32 copies of the lowest tops. DFT tried 2 of the lowest paths, and a lower one may exist. Moves between sites and conformers are taken to be faster than the step. One calculator jumped between all these structures, which is the likely cause of any warning on its trajectory's energy.", "known_errors": ["Against 15 barriers of small molecules on Ru, Rh, Ir and NiAl, derived from measurements (three are those of functionals that match molecular beams, one of them RPBE), the mean absolute error was 0.41 eV (46% of the mean size) in rev-vdW-DF2, 0.50 (55%) in r²SCAN+rVV10, 0.35 (39%) in optB88-vdW and 0.16 (18%) in RPBE. On average rev-vdW-DF2 put the 7 from the gas 0.56 eV (77%) too low, the 5 splittings on the surface 0.29 eV (31%) too low and the 3 recombinations 0.28 eV (22%) too high. In rev-vdW-DF2, 29 differences between them of over 0.2 eV (0.87 on average) were 58% off, and 86% had the right sign. So rev-vdW-DF2 missed our pass mark (0.2 eV and 25%, with differences under 50% off and 85% right in sign). RPBE met it. Trends between faces are barely tested. No measured case had a halogen, a precursor or a large ligand, or was on Mo or a silicide.", "A random 162 steps were searched again on PET-MAD alone, about three times as hard and from another seed. In rev-vdW-DF2 its top was over 0.1 eV lower (about 14% of a typical barrier) in 24, and that much higher in 11. Only 10 of the lower ones were converged saddles that lead to the products, and those were at most 0.5 eV lower.", "As a test of the program alone, VASP made r²SCAN+rVV10 single points on the same structures for 1099 steps of smaller fragments without spin. Its barriers differed from our DFT code's by a mean 0.004 eV (0.6% of their mean size), and by at most 0.03."], "outcome": "The top is a saddle that was converged on DFT's forces, with a negative curvature along its mode. DFT relaxations from its two sides gave the structures before and after it. Those could stop at 0.05 eV/Å, so either may be a shelf and no true minimum.", "top_above_the_reactants_eV": {"rev-vdW-DF2": 0.56, "r²SCAN+rVV10": 0.51, "optB88-vdW": 0.67, "RPBE": 0.71, "range": "0.20 eV, 33% of their mean size (0.16 eV without RPBE)"}, "reaction_energy_eV": {"rev-vdW-DF2": -0.17, "r²SCAN+rVV10": -0.3, "optB88-vdW": -0.05, "RPBE": -0.02, "range": "0.28 eV, 207% of their mean size (0.25 eV without RPBE)", "signs": "too near zero to tell"}, "rates": {"about": "By transition-state theory, at kT/h over the highest in free energy of the top and the two sides, with no tunnelling, diffusion or count of equivalent paths. Where two fragments meet, a constant is per site, and is to be multiplied by both coverages. The adsorbate's atoms vibrate harmonically on a rigid slab, with imaginary modes and those under 50 cm⁻¹ raised to that, which understates the entropy of what is loosely bound.", "°C": [200, 300, 400], "forward": {"rev-vdW-DF2_zero_point_change_to_the_top_eV": -0.13, "rev-vdW-DF2_prefactor_over_the_top_at_300_°C_per_s": "5.8e+12", "log10_rate_constant_per_s": {"rev-vdW-DF2": [8.1, 9.0, 9.6], "r²SCAN+rVV10": [8.6, 9.4, 10.0], "optB88-vdW": [6.9, 8.0, 8.7], "RPBE": [6.6, 7.7, 8.5], "range": [2.0, 1.7, 1.5], "range_without_RPBE": [1.7, 1.4, 1.3]}}, "backward": {"rev-vdW-DF2_zero_point_change_to_the_top_eV": 0.01, "rev-vdW-DF2_prefactor_over_the_top_at_300_°C_per_s": "1.5e+13", "log10_rate_constant_per_s": {"rev-vdW-DF2": [5.2, 6.6, 7.6], "r²SCAN+rVV10": [4.4, 6.0, 7.1], "optB88-vdW": [5.3, 6.7, 7.7], "RPBE": [5.2, 6.7, 7.7], "range": [0.9, 0.7, 0.6], "range_without_RPBE": [0.9, 0.7, 0.6]}}}, "in_rev-vdW-DF2": {"apart": {"CH3C(CH2)O*": "C to 1 Pt; O to 1 Pt", "CH3C(CH)O*": "C to 2 Pt; O to 1 Pt", "H*": "H to 3 Pt"}, "along_the_path": {"before": {"eV_against_the_top_on_the_structures_mesh": -0.56, "parting_C1–H2_Å": 1.11, "bonded": "C to 1 Pt; O to 1 Pt"}, "top": {"eV_against_the_top_on_the_structures_mesh": 0.0, "parting_C1–H2_Å": 1.52, "bonded": "C to 2 Pt; H to 1 Pt; O to 1 Pt"}, "after": {"eV_against_the_top_on_the_structures_mesh": -0.67, "parting_C1–H2_Å": 3.15, "bonded": "C to 2 Pt; H to 3 Pt; O to 1 Pt"}}, "at_the_top": {"bonds_to_the_slab_Å": {"C1–Pt(s)": [2.1, 2.2], "H2–Pt(s)": [1.63], "O9–Pt(s)": [2.11]}, "own_bonds_Å": {"C1–H3": 1.1, "C1–C4": 1.46, "C4–C5": 1.5, "C5–H6": 1.09, "C5–H7": 1.1, "C5–H8": 1.1, "C4–O9": 1.26}, "bader_charge_e": -0.09, "bader_charges_e": {"C1": -0.18, "H2": 0.07, "H3": 0.07, "C4": 0.82, "C5": 0.01, "H6": 0.05, "H7": 0.04, "H8": 0.06, "O9": -1.03}, "work_function_eV": {"clean": 5.95, "with_it": 5.03}, "d_band_centre_of_the_bonded_atoms_when_clean_eV": -2.18, "largest_move_of_a_slab_atom_Å": 0.18, "wavenumbers_cm-1": "742i 53 72 125 168 243 255 333 452 551 587 651 881 955 987 997 1134 1260 1337 1402 1417 1480 1918 2951 3008 3016 3063", "structure_Å": "C1 0.00 0.00 1.74; H2 -0.13 1.51 1.78; H3 -0.91 -0.21 2.30; C4 1.21 -0.12 2.54; C5 1.12 -0.70 3.92; H6 2.09 -0.63 4.42; H7 0.35 -0.18 4.51; H8 0.82 -1.76 3.85; O9 2.35 0.23 2.12; Pt(s) 0.13 -1.32 0.10; Pt(s) -0.20 1.51 0.16; Pt(s) 2.55 0.40 0.02"}}, "run_times": ["a search for a fragment's poses with the learned potential PET-MAD (85 atoms): 665 s on 16 vCPUs (AMD EPYC).", "a search for a step's saddles with the learned potential PET-MAD (85 atoms): 1,436 s on 16 vCPUs (Intel Xeon).", "rev-vdW-DF2 search for a saddle and its ends in our DFT code, with the learned potential PET-MAD choosing the steps (85 atoms): 1,716 s on 16 vCPUs (Intel Xeon).", "rev-vdW-DF2 relaxation of a slab in our DFT code (76 atoms): 85 s on 16 vCPUs (Intel Xeon).", "rev-vdW-DF2 single point on a slab in our DFT code, with a search for lower electronic states, 3 runs (76 to 85 atoms): 26 to 611 s each on 16 vCPUs (AMD EPYC).", "r²SCAN+rVV10 single point on a slab in our DFT code, with a search for lower electronic states, 2 runs (76 to 85 atoms): 201 to 527 s each on 16 vCPUs (AMD EPYC, Intel Xeon).", "optB88-vdW single point on a slab in our DFT code, with a search for lower electronic states, 2 runs (76 to 85 atoms): 106 to 111 s each on 16 vCPUs (AMD EPYC).", "RPBE single point on a slab in our DFT code, with a search for lower electronic states, 2 runs (76 to 85 atoms): 88 to 132 s each on 16 vCPUs (Intel Xeon).", "searches for saddles and their ends with a learned potential, and not DFT (85 atoms): 19 s on one shared H100.", "rev-vdW-DF2 force constants of an adsorbate by finite differences in our DFT code, 2 runs (85 atoms): 627 to 690 s each on 16 vCPUs (AMD EPYC)."]}